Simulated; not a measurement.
{"step": "SiH2I2* → SiH2I* + I*", "covered_by": "F*, 24 in the cell, or 15.7 a nm²", "face": "TaSi₂(10-12)", "about": "Part of a network of reactions for the thermal atomic layer deposition of TaSi2 on itself. The slab was cut from the crystal at rev-vdW-DF2's lattice (a = 4.800, c = 6.586 Å), and is 7.6 Å thick, with its lowest 52% of atoms held and Si outermost. In rev-vdW-DF2 it had the lowest surface energy of 24 endings of 6 low-index faces that aren't polar, each in its smallest cell, at chemical potentials midway between those of the film's equilibria with its two neighbouring solids. In rev-vdW-DF2's tests of this slab with Cl, CO and an adatom, a finer k-mesh than the energies' moved an energy of adsorption by up to 0.009 eV (0.6%), a wider cell (where the site was the same) by 0.01 eV (0.7%), and more held layers by 0.06 eV (3.8%), where the percentages are of those energies' mean size.", "method": "Plane-wave PAW DFT in our DFT code. rev-vdW-DF2 made the structures and vibrations, from starts that learned potentials proposed, and r²SCAN+rVV10, optB88-vdW and RPBE are single points on those structures. optB88-vdW is close kin to rev-vdW-DF2, so their agreement shows little. RPBE has no dispersion, so it binds large fragments too weakly, to the slab and to each other. A star marks what is adsorbed. Energies are electronic, with no zero-point energy unless they say so. PET-MAD ran with D3 dispersion. The slab is Ta27Si60, with its lowest 45 atoms held, in a cell of 1.53 nm² by 27.5 Å, with a dipole correction. Its k-mesh is 2×2 shifted for structures and 3×3 shifted for energies, which are extrapolated from a Gaussian smearing of 0.2 eV. Each energy had a search for lower electronic states. rev-vdW-DF2's also tested for a magnet, and the other methods have spin only where it found one. In a bond or a structure the slab's atoms are marked (s) and the layer's (l), and z is from the slab's highest atom under the layer alone. Atoms count as bonded within 1.22 times the sum of their covalent radii plus 0.1 Å, and hollows of different stacking aren't told apart. Wavenumbers are with the slab held still, so by the reduced mass the stretch of a bond to one of its atoms is too low, by up to about half where that atom is much the lighter. The layer is held still too, so the stretch of a heavy atom's bond to one of its light atoms can be several times too low. The layer's copies are spectators, and whatever the equation names is added to them. Every structure has that same count, which stay whole on the slab but are arranged anew, and its energy is taken against the layer alone, as its own search arranged it, which needn't be the lowest way. What is added can squeeze the spectators into the rest of a small cell, which can cost more than on a wide face at this coverage. Only a metal atom that is added, bare or in a complex, may bond to spectators, and not if one of its ligands is their like. Any other bond to one counts as another species, and so as another step. Whether such a layer would form, or last at a process's temperature, isn't tested here. Each reactant and product is at its lowest found, in a cell of its own with the whole layer. But SiH2I2* was sought by landing the free molecule, so a lower form may lie behind a barrier. A path may pass through such a form, and the values still count from the given one.", "the_layer_alone_in_rev-vdW-DF2": {"copies_by_their_bonds": {"F to 1 Si": 12, "F to 1 Si and 1 Ta": 11, "F to 2 Si": 1}, "it_rebuilds_the_face": "It moves atoms of the slab by up to about 1.8 Å."}, "search": "The learned potential PET-MAD began 36 scans and 80 guesses with the bonds half made, tried tops in 144 further arrangements of the spectators, and refined the lowest.", "known_errors": ["Against 15 barriers of small molecules on Ru, Rh, Ir and NiAl, derived from measurements (three are those of functionals that match molecular beams, one of them RPBE), the mean absolute error was 0.41 eV (46% of the mean size) in rev-vdW-DF2, 0.50 (55%) in r²SCAN+rVV10, 0.35 (39%) in optB88-vdW and 0.16 (18%) in RPBE. On average rev-vdW-DF2 put the 7 from the gas 0.56 eV (77%) too low, the 5 splittings on the surface 0.29 eV (31%) too low and the 3 recombinations 0.28 eV (22%) too high. In rev-vdW-DF2, 29 differences between them of over 0.2 eV (0.87 on average) were 58% off, and 86% had the right sign. So rev-vdW-DF2 missed our pass mark (0.2 eV and 25%, with differences under 50% off and 85% right in sign). RPBE met it. Trends between faces are barely tested. No measured case had a halogen, a precursor or a large ligand, or was on Mo or a silicide.", "That check is of clean faces. Among spectators only two values were checked, water's binding among O on Ru and CO's barrier to burning among O on Rh (with 0.44 of a layer, against the measured 0.5), and the mean absolute error was 0.18 eV (20% of the mean size) in rev-vdW-DF2, 0.33 (37%) in r²SCAN+rVV10, 0.18 (21%) in optB88-vdW and 0.27 (30%) in RPBE. These are too few for a pass.", "A lower arrangement may exist. A fragment that is no step's reactant has seldom had such a start.", "Of 161 random states and tops on covered faces, a search twice as long from another seed found one lower by over 0.1 eV for 29 (18%), by 1.12 eV at most, and only a higher one for 25. It found one for 1 of the 2 that had none.", "In 14 random cases with no spin in the narrower cells, VASP's r²SCAN+rVV10 gave the saddles' heights over their two ends within 0.008 eV of this program's on average (1.0% of their mean size), and 0.04 eV at worst."], "outcome": "Its barrier is unknown, which doesn't show that the step is slow. At the top that was found, a spectator had reacted or been pushed off, or an atom of the slab had left its site. That may mean that the layer leaves it no room or reacts with it, or only that the search failed.", "reaction_energy_eV": {"covered": {"r²SCAN+rVV10": -0.26, "optB88-vdW": -0.36, "RPBE": 0.13, "signs": "differ, but only by RPBE's"}, "clean": {"rev-vdW-DF2": -0.92, "r²SCAN+rVV10": -1.03, "optB88-vdW": -0.91, "RPBE": -0.8}}, "notes": ["SiH2I2* is bound differently on the clean face (I to 1 Si and 1 Ta; Si to 1 Si; I to 1 Ta), so the two faces' values are of unlike states."], "doubts": ["Some of these results are doubtful; see the notes after them."], "notes_on_the_results": {"doubts": ["SiH2I2*, with the layer, moves an atom of the slab by about 1.84 Å, so it doesn't simply lie on the face as that was cut.", "On PET-MAD 45 of 112 starts of SiH2I2* broke up, so it may split where it reaches the slab, as most of those starts put it in a ready hole in the layer. Its state is only the lowest that stayed whole.", "In rev-vdW-DF2 3 of 5 starts of SiH2I2* on the clean face didn't stay as they were. The lowest of those became SiHI* + H* + I*, 0.74 eV below the given state, which may be short-lived.", "On PET-MAD 26 of 112 starts of SiH2I2* on the clean face broke up, so it may split as it lands. Its state is only the lowest that stayed whole.", "I*, with the layer, moves an atom of the slab by about 1.86 Å, so it doesn't simply lie on the face as that was cut.", "I* on the clean face moves an atom of the slab by 1.39 Å, so it doesn't simply lie on the face as that was cut.", "SiH2I*, with the layer, moves an atom of the slab by about 1.82 Å, so it doesn't simply lie on the face as that was cut."]}, "run_times": ["a search for a fragment's layers with the learned potential PET-MAD (123 atoms): 4,101 s on 16 vCPUs (AMD EPYC).", "anneals by molecular dynamics, and relaxations with a learned potential, and not DFT (111 atoms): 147 s on one shared H100.", "relaxations with a learned potential, and not DFT (111 atoms): 2 s on one shared H100.", "rev-vdW-DF2 relaxation of a slab in our DFT code, 4 runs (111 atoms): 88 to 185 s each on 16 vCPUs (AMD EPYC).", "rev-vdW-DF2 single point on a slab in our DFT code, with a search for lower electronic states, 4 runs (111 to 116 atoms): 43 to 1,313 s each on 16 vCPUs (AMD EPYC, Intel Xeon).", "a search for a fragment's poses with the learned potential PET-MAD (92 atoms): 1,098 s on 16 vCPUs (AMD EPYC).", "a search for a step's saddles with the learned potential PET-MAD, 2 runs (92 to 116 atoms): 1,123 to 3,204 s each on 16 vCPUs (AMD EPYC).", "a search for a fragment's poses among spectators with the learned potential PET-MAD (116 atoms): 1,215 s on 16 vCPUs (AMD EPYC).", "rev-vdW-DF2 search for a saddle and its ends in our DFT code, with the learned potential PET-MAD choosing the steps (116 atoms): 5,971 s on 16 vCPUs (Intel Xeon).", "r²SCAN+rVV10 single point on a slab in our DFT code, with a search for lower electronic states, 2 runs (111 to 116 atoms): 655 to 876 s each on 16 vCPUs (Intel Xeon).", "optB88-vdW single point on a slab in our DFT code, with a search for lower electronic states, 2 runs (111 to 116 atoms): 72 to 114 s each on 16 vCPUs (AMD EPYC).", "RPBE single point on a slab in our DFT code, with a search for lower electronic states, 2 runs (111 to 116 atoms): 60 to 192 s each on 16 vCPUs (AMD EPYC, Intel Xeon).", "rev-vdW-DF2 relaxation of a held top in our DFT code, with the learned potential PET-MAD choosing the steps (116 atoms): 452 s on 16 vCPUs (AMD EPYC).", "rev-vdW-DF2 force constants of an adsorbate by finite differences in our DFT code (116 atoms): 887 s on 16 vCPUs (Intel Xeon)."]}